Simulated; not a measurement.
{"formula": "ScPd2Sb", "space_group": "Pmmn", "property": "plasma frequency and Fermi velocity", "method": {"name": "r²SCAN", "program": "The DFT code and BoltzTraP2 26.3.1", "known_error": "In our tests on 28 metals, its plasma frequencies missed the measured ones by 13% in the median and were mostly too high, most of all in the magnets Fe and FeSn, at 1.7 and 2.6 times the measured."}, "notes": ["BoltzTraP2 interpolated the bands from 4354 irreducible k-points. The sums over the Fermi surface are at 300 K, without spin–orbit coupling. The plasma frequency is Drude's, unscreened. All electrons are taken to have one mean free path λ, which isn't calculated. Correlations that make electrons heavier are left out."], "values": {"plasma_frequency_eV": 1.91, "rms_fermi_velocity_1e5_m_per_s": 4.53, "resistivity_times_mean_free_path_1e-16_ohm_m2": 65.2, "lowest_plasma_frequency_eV": 1.71, "highest_plasma_frequency_eV": 2.18, "resistivity_times_mean_free_path_along_best_axis_1e-16_ohm_m2": 52.8, "resistivity_times_mean_free_path_along_worst_axis_1e-16_ohm_m2": 86.1}, "structure": {"origin_choice": 2, "cell": {"a": 4.822, "b": 5.976, "c": 4.91}, "sites": [["Sc", "2a", 0.25, 0.25, 0.2052], ["Pd", "4e", 0.25, 0.0031, 0.686], ["Sb", "2b", 0.25, 0.75, 0.207]], "relaxed_in": "r²SCAN", "starting_structure": "a calculated one from the Alexandria database"}, "ground_state": {"method": "r²SCAN", "program": "dft", "energy_above_hull_meV_per_atom": 78, "magnetic_order": "none"}, "notes_on_the_results": {"notes": ["The plasma frequency is 2.18 eV along a, 1.82 along b and 1.71 along c, with a root mean square of 1.91. On their own k-mesh, these sums have 0.12 states per eV and atom at the Fermi level.", "The resistivity times λ is 52.8 × 10⁻¹⁶ Ω m² along a, 64.9 along b and 86.1 along c, with a harmonic mean of 65.2."]}, "run_times": {"this_property": ["r²SCAN single point with band energies (8 atoms, 300 k-points, bands at 96 k-points): 16 s on 4 vCPUs (AMD EPYC).", "r²SCAN single point with band energies, 12 runs (8 atoms, 300 k-points): from 8 s (bands at 629 k-points) to 20 s (bands at 800 k-points) on 16 vCPUs, summing to 2.7 min.", "BoltzTraP2, band interpolation and Boltzmann transport, 4 runs (8 atoms, 5 bands): from 4 s (96 irreducible k-points) to 18 s (1,600 irreducible k-points) on 4 vCPUs (AMD EPYC), summing to 31 s.", "BoltzTraP2, band interpolation and Boltzmann transport (8 atoms, 5 bands, 4,354 irreducible k-points): 60 s on 32 vCPUs (AMD EPYC).", "Together these used 78 vCPU-minutes."]}}